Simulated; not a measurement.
{"formula": "KZnAuSe2", "space_group": "Cmme", "property": "orbital make-up of the electronic states", "method": {"name": "r²SCAN+rVV10, with Löwdin's projections of the states", "program": "our DFT code", "known_error": "In our tests on 61 crystals, our DFT code and VASP agreed within 0.05 eV on a centre and 1 point on a share nine times in ten, but another choice of orbitals often changes a share by 10 to 60% of itself, and typically moves a centre by 0.1 eV, or by 0.3 for an early metal's d and 0.7 for a metal's p."}, "notes": ["Our DFT code projects the states on free atoms' orbitals, made orthogonal by Löwdin's method, and our own script averages over energy, so counts and shares are approximate.", "A shell's centre is the mean energy of the middle 80% of its filled states, over all its element's atoms, and its marks are the means around their 10% and 90% points. Its count includes its share of the bonds, so a formally empty shell has one too.", "In our tests against measurement (in arXiv:1505.05245 and arXiv:2007.11150), r²SCAN put the d states of Zn and Cd 1.6 to 3.2 eV too high.", "Energies are from the valence-band top, and states are counted down to −12 eV, or −17 for K 3p, Zn 3d and Se 4p. A shell may have gaps between its marks, so its centre is a mean and needn't be a level. Weight in a distant band can pull a mark far out, and the centre too.", "The shares of the highest filled and the lowest empty state are means over any states that are degenerate with them. Those within 0.3 eV can differ, since a flatter band nearby can outweigh that state.", "These states are calculated without spin–orbit coupling, which would split Au 5d and Se 4p.", "The remaining notes are on the crystal's structure and ground state.", "The gap in r²SCAN+rVV10 is typically 20 to 30% too narrow, by our tests."], "caution": "Some of these results are doubtful; see the notes after them.", "structure": {"cell": {"a": 6.025, "b": 13.279, "c": 6.503}, "sites": [["K", "4g", 0, 0.25, 0.2579], ["Zn", "4a", 0.25, 0, 0], ["Au", "4d", 0, 0, 0.5], ["Se", "8m", 0, 0.1115, 0.7978]], "relaxed_in": "r²SCAN+rVV10", "starting_structure": "a calculated one, made by putting other elements into a structure from the Materials Project or the Crystallography Open Database and relaxing it with the learned potential PET-OMat"}, "values": {"filled_shells": {"K 3p": {"electrons_per_atom": 6.0, "centre_eV": -14.72, "lower_mark_eV": -14.8, "upper_mark_eV": -14.7}, "Zn 3d": {"electrons_per_atom": 10.0, "centre_eV": -7.13, "lower_mark_eV": -7.3, "upper_mark_eV": -6.7}, "Au 5d": {"electrons_per_atom": 9.6, "centre_eV": -3.64, "lower_mark_eV": -5.2, "upper_mark_eV": -2.0}, "Se 4p": {"electrons_per_atom": 5.0, "centre_eV": -3.04, "lower_mark_eV": -5.8, "upper_mark_eV": -1.2}}, "shares_within_0.3_eV_of_the_valence_band_top_percent": {"Au 5d": 48, "Se 4p": 32, "the rest": 19}, "shares_within_0.3_eV_of_the_conduction_band_bottom_percent": {"Se 4p": 12, "Au 5d": 4, "the rest": 83}, "shares_of_the_highest_filled_state_percent": {"Au 5d": 51, "Se 4p": 29, "the rest": 20}, "shares_of_the_lowest_empty_state_percent": {"Se 4p": 14, "Au 5d": 12, "the rest": 73}}, "ground_state": {"method": "r²SCAN+rVV10", "program": "our DFT code", "energy_above_hull_meV_per_atom": 30, "magnetic_order": "none"}, "notes_on_the_results": {"notes": ["The highest energy at which K 3p holds most of the states is −14.61 eV, and the next band begins 0.50 eV above that.", "The rest of the states lies in shells that aren't named, such as most elements' outer s, or in no orbital, as between the atoms. At the conduction-band bottom it is so large that the named shells are a poor description. Most metals' empty p shells aren't projected on, so their neighbours' counts and shares take in part of that weight."]}, "run_times": {"this_property": ["Our DFT code, r²SCAN+rVV10 single point with density of states (10 atoms, 100 k-points, 900-point k-mesh for the density of states): 41 s on 16 vCPUs (Intel Xeon)."]}}